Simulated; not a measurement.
{"formula": "La8Au2Al", "space_group": "Imm2", "property": "electric field gradients and quadrupole couplings", "method": {"name": "r²SCAN", "program": "dft", "known_error": "These runs use's own PAW data, which differ from the ground state's."}, "notes": ["The gradients are for atoms at rest. Vzz is the tensor's principal value of largest size. A coupling is the size of eQVzz/h, for the isotope's tabulated quadrupole moment Q (Stone, IAEA, INDC(NDS)-0833, 2021). A site's number counts its element's sites in the structure's order.", "Spin–orbit coupling is left out, which can move the gradients at and beside Au. In our tests it moved some heavy elements' by next to nothing, and Bi's in Bi₂Se₃ by over half."], "caution": "Some of these results are doubtful; see the notes after them.", "structure": {"cell": {"a": 5.367, "b": 18.519, "c": 6.983}, "sites": [["La", "2a", 0, 0, 0], ["La", "2b", 0, 0.5, 0.2428], ["La", "4d", 0, 0.1679, 0.6174], ["La", "4d", 0, 0.2157, 0.0649], ["La", "4d", 0, 0.4024, 0.7798], ["Au", "4d", 0, 0.342, 0.3663], ["Al", "2a", 0, 0, 0.4641]], "relaxed_in": "r²SCAN", "starting_structure": "a calculated one from the Alexandria database"}, "values": {"sites": {"La1": {"Vzz_1e21_V_per_m2": 13.4, "asymmetry": 0.1, "isotope": "139La", "quadrupole_coupling_size_MHz": 66.6, "highest_NQR_line_MHz": 14.3}, "La2": {"Vzz_1e21_V_per_m2": -20.3, "asymmetry": 0.13, "isotope": "139La", "quadrupole_coupling_size_MHz": 101, "highest_NQR_line_MHz": 21.6}, "La3": {"Vzz_1e21_V_per_m2": -7.28, "asymmetry": 0.55, "isotope": "139La", "quadrupole_coupling_size_MHz": 36.3, "highest_NQR_line_MHz": 7.53}, "La4": {"Vzz_1e21_V_per_m2": 4.83, "asymmetry": 0.4, "isotope": "139La", "quadrupole_coupling_size_MHz": 24.1, "highest_NQR_line_MHz": 5.08}, "La5": {"Vzz_1e21_V_per_m2": -4.88, "asymmetry": 0.05, "isotope": "139La", "quadrupole_coupling_size_MHz": 24.3, "highest_NQR_line_MHz": 5.21}, "Au": {"Vzz_1e21_V_per_m2": -6.54, "asymmetry": 0.81, "Vzz_axis": "along a", "isotope": "197Au", "quadrupole_coupling_size_MHz": 86.5, "highest_NQR_line_MHz": 47.7}, "Al": {"Vzz_1e21_V_per_m2": -0.86, "asymmetry": 0.4, "isotope": "27Al", "quadrupole_coupling_size_MHz": 3.03, "highest_NQR_line_MHz": 0.883}}}, "ground_state": {"method": "r²SCAN", "program": "dft", "energy_above_hull_meV_per_atom": 47, "magnetic_order": "none"}, "notes_on_the_results": {"notes": ["By Löwdin's projections in the DFT code, Au's d orbitals hold 9.51 electrons, and dxy + dx²−y² − (dxz + dyz)/2 − dz² is +0.01, with z along the axis of Vzz. These counts move charge from anions to cations, so they compare only between sites with like neighbours, and to about 0.03 electron. A positive imbalance makes Vzz more positive, but uneven p orbitals, which aren't counted, often outweigh it.", "The gradient at Au is less sure than the known error says. Those of linear gold(I) were 11 to 38% too small, and those of square-planar gold(III) up to 1.9 mm/s off, most of all where the measured one is near zero.", "At La1, La2, La3, La4, La5 and Al, a coarser mesh of k-points may change the gradient by up to a quarter, or by 0.04 × 10²¹ V/m² where it is small.", "Where the asymmetry is near 1, Vzz's sign and axis say little.", "The remaining notes are on the crystal's structure and ground state.", "The crystal's relaxation began in space group Cm with 11 atoms in the primitive cell, and ended within 0.03 Å of the higher symmetry of space group Imm2."]}, "run_times": {"this_property": ["r²SCAN single point with electric field gradients (11 atoms, 576 k-points): 65 s on 16 vCPUs (Intel Xeon).", "r²SCAN single point with electric field gradients on a coarser k-mesh as a check (11 atoms, 243 k-points): 2.1 min on 4 vCPUs (Intel Xeon).", "r²SCAN single point (11 atoms, 243 k-points): 30 s on 16 vCPUs (AMD EPYC).", "Together these used 34 vCPU-minutes."]}}